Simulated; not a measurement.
{"formula": "Sr2MnNi3Ge4", "space_group": "P-4m2", "property": "magnetocrystalline anisotropy and orbital moments", "method": {"name": "r²SCAN with spin–orbit coupling, in the projected form, by second variation, summed by tetrahedra", "program": "dft", "known_error": "On 20 ferromagnetic metals in our tests, given their measured structures and orders, it had the measured easy direction for 16 and the anisotropy constant within a factor of two for 10, but another order can reverse its sign. r²SCAN has no unique form for spins that can tilt. On 60 random magnets with small cells, in the DFT code but with smearing, older PAW data and coarser k-meshes, the spin–orbit part in its multicollinear form, which we trust less, differed from the projected form's by a median of 21%, and had the other sign for 6. In the projected form, second variation came within 10% of self-consistent runs for 56 of the 58 of those that had both."}, "notes": ["The anisotropy is for 0 K, and includes the dipolar energy. We haven't tested the orbital moments against measurements.", "An element's sites are numbered as they come in the structure.", "The remaining notes are on the crystal's structure and ground state.", "r²SCAN can give a metal moments that are too large, or that the real one lacks, and can choose the wrong order."], "caution": "Some of these results are doubtful; see the notes after them.", "values": {"anisotropy_constant_MJ_per_m3": 0.057, "anisotropy_energy_meV_per_magnetic_atom": 0.063, "easy_axis": "c", "direction_is_clear_of_the_k_point_error": false, "spin_magnetisation_T": 0.21, "orbital_moments_μB": {"spins along c": {"Mn": 0.01, "Ni1": 0.025}, "spins along a": {"Mn": 0.012, "Ni1": 0.015}}}, "structure": {"cell": {"a": 4.207, "c": 10.112}, "sites": [["Sr", "2g", 0, 0.5, 0.2549], ["Mn", "1a", 0, 0, 0], ["Ni", "1b", 0.5, 0.5, 0], ["Ni", "2g", 0, 0.5, 0.617], ["Ge", "1c", 0.5, 0.5, 0.5], ["Ge", "1d", 0, 0, 0.5], ["Ge", "2g", 0, 0.5, 0.8671]], "relaxed_in": "r²SCAN", "starting_structure": "a calculated one from the Alexandria database"}, "ground_state": {"method": "r²SCAN", "program": "dft", "energy_above_hull_meV_per_atom": 59, "magnetic_order": "ferromagnetic"}, "notes_on_the_results": {"notes": ["Spin–orbit coupling is added to the collinear state by second variation. In r²SCAN the spin moments within atomic spheres are Mn 3.61, Ni1 −0.17, Ge3 −0.11 μB.", "The easy axis comes out as c. Spins at right angles to it, along a, cost 0.063 meV per magnetic atom more, so K = 0.057 MJ/m³, to within about 0.030 from the k-points and how they are summed. K is too near its error, so which direction is easier isn't settled.", "In meV per magnetic atom, the energy along a less that along c is made of +0.093 from spin–orbit coupling in second variation with smearing, +0.000 from removing the smearing and −0.030 from the dipolar fields between the atoms (without a sample's shape). Half the change in each element's spin–orbit energy is Sr +0.004, Mn +0.087, Ni +0.097, Ge −0.096. That splits what two elements cause together equally between them, and would add up to the first part if second order were exact.", "Orbital moments are means over a site's atoms, projected on orthogonalised (Löwdin) atomic orbitals, in second variation, and positive where parallel to the atom's spin.", "The anisotropy field 2|K|/M would be 0.68 T and the hardness 1.26, but no field, magnetic hardness or energy product is given as a value, since K's sign isn't settled.", "The dipolar part is summed over the spin density of the run without spin–orbit coupling. It leaves out each atom's field on itself, taking an atom to be all the points that lie nearest to it. With touching spheres as the atoms, it would be −0.029 meV per magnetic atom, in place of −0.030.", "In its projected form, r²SCAN sees the spin density only along the direction that is being tested, so a tilt of the spins away from that direction has no exchange field.", "The finest k-mesh has 2,592 points. The directions' energies are summed on it by tetrahedra, which have no smearing but converge more slowly with the k-mesh. The density, the spin and orbital moments and the elements' shares have a Gaussian smearing of 0.1 eV. The PAW data and the cutoff, of 528 eV, are the defaults of the DFT code."]}, "run_times": {"this_property": ["r²SCAN single point (10 atoms, 324 k-points, spin-polarised): 57 s on 4 vCPUs (Intel Xeon).", "NumPy and SciPy, dipolar sum over the spin density: 9 s on 4 vCPUs (Intel Xeon).", "r²SCAN single point with force-theorem magnetic anisotropy, continued from the converged state (10 atoms, 324 k-points, 2,592-point k-mesh for the non-self-consistent bands, spin-polarised): 8.3 min on 4 vCPUs (Intel Xeon).", "Together these used 38 vCPU-minutes."]}}